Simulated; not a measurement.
{"formula": "Hf7ZrO16", "space_group": "I-4m2", "property": "core-level binding energy in X-ray photoemission", "of": {"line": "O 1s"}, "method": {"name": "HSE06 without the valence electrons' spin–orbit coupling, with a core electron taken out of one atom in a supercell of 96 atoms, and the valence electrons relaxed (ΔSCF)", "program": "dft", "known_error": "In our tests without moments, this calculation in HSE06 missed 25 measured lines of B to Ti by 0.45 eV on average, mostly on the low side."}, "notes": ["The hole leaves the supercell charged. The DFT code adds 0.42 eV for its periodic images, with the electrons' permittivity of 4.4 to 4.9 that it gives in r²SCAN.", "Counted from the valence band's top, an energy tells as much of that top as of the atom's charge, and a spectrum that is counted from the Fermi level would lie higher.", "The sites of O are numbered as the structure lists them, and a value without a site is the mean over its atoms.", "The energies are the calculation's own, with no measured line to set their scale. In the supercell, the DFT code's search for a lower state of the electrons was off. Satellites, vibrations and surfaces are left out.", "The remaining notes are on the crystal's structure and ground state.", "The gap in r²SCAN is typically 20 to 30% too narrow, by our tests."], "values": {"binding_energy_from_the_valence_band_top_eV": 526.38, "binding_energy_from_the_valence_band_top_by_site_eV": {"O1": 526.37, "O2": 526.37, "O3": 526.39, "O4": 526.38}, "counted_from": "the valence band's top"}, "structure": {"cell": {"a": 7.16, "c": 10.412}, "sites": [["Hf", "2a", 0, 0, 0], ["Hf", "4f", 0, 0.5, 0.0005], ["Hf", "8h", 0.2501, 0.7501, 0.25], ["Zr", "2b", 0, 0, 0.5], ["O", "8i", 0.2484, 0, 0.152], ["O", "8i", 0.2504, 0, 0.9021], ["O", "8i", 0.2503, 0, 0.6521], ["O", "8i", 0.2515, 0, 0.4013]], "relaxed_in": "r²SCAN", "starting_structure": "an ordered model of a disordered alloy, made by putting other elements into a structure from the Materials Project or the Crystallography Open Database and relaxing it with the learned potential PET-OMat"}, "ground_state": {"method": "r²SCAN", "program": "dft", "energy_above_hull_meV_per_atom": 45, "magnetic_order": "none"}, "notes_on_the_results": {"notes": ["The same calculation in plain r²SCAN gives a mean of 527.76 eV. Part of that difference is the core's own, and alike in all of the element's crystals."]}, "run_times": {"this_property": ["HSE06 single point (24 atoms, 16 k-points): 30 s on 16 vCPUs (AMD EPYC).", "r²SCAN DFPT permittivity and Born charges with their ground state (24 atoms, 75 k-points, further k-points of its own for the field's response): 19 s on 16 vCPUs (AMD EPYC).", "pydefect, image-charge correction: 1 s on 4 vCPUs (Intel Xeon).", "HSE06 ΔSCF core-level binding energy from a ground state and a spin-polarised core-hole run, 4 runs (96 atoms, 4 k-points): 26 to 28 min each on 32 vCPUs, summing to 1.8 h.", "r²SCAN single point (24 atoms, 16 k-points): 13 s on 4 vCPUs (AMD EPYC).", "r²SCAN ΔSCF core-level binding energy from a ground state and a spin-polarised core-hole run, 4 runs (96 atoms, 4 k-points): 87 s to 2.1 min each on 16 vCPUs (AMD EPYC), summing to 7.4 min.", "Together these used 60 vCPU-hours."]}}